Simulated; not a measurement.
{"formula": "Y4GeO8", "space_group": "Pnma", "property": "refractive index and optical absorption", "method": {"name": "r²SCAN by independent particles, moved to HSE06's gap, without excitons, local fields, phonons or spin–orbit coupling", "program": "dft", "known_error": "In our tests on 54 crystals with direct gaps over 1.2 eV, it missed the refractive index measured below the gap by 3% on average, while Abbe numbers were about a quarter too high, and absorption near the edge was often only half the measured."}, "notes": ["The remaining notes are on the crystal's structure and ground state.", "The gap in r²SCAN is typically 20 to 30% too narrow, by our tests."], "values": {"refractive_index_at_long_wavelengths": 1.89, "electronic_permittivity": 3.59, "refractive_index_at_589_nm": 1.92, "refractive_index_at_589_nm_by_polarisation": {"along a": 1.91, "along b": 1.9, "along c": 1.95}, "birefringence_at_long_wavelengths": 0.048, "birefringence_at_589_nm": 0.051, "abbe_number": 47, "onset_of_direct_absorption_at_1_per_μm_eV": 5.71, "onset_above_band_gap_eV": 0.7, "onset_of_direct_absorption_at_10_per_μm_eV": 6.44, "direct_absorption_at_589_nm_per_μm": 0, "efficiency_of_an_ideal_solar_cell_0.5_μm_thick_by_direct_absorption_percent": 0.0}, "measured": ["Measured on Y4GeO8 (phase not stated): refractive index 1.887."], "structure": {"cell": {"a": 18.201, "b": 7.098, "c": 5.438}, "sites": [["Y", "4c", 0.0202, 0.25, 0.0251], ["Y", "4c", 0.2157, 0.25, 0.0289], ["Y", "8d", 0.0975, 0.0067, 0.531], ["Ge", "4c", 0.3205, 0.25, 0.491], ["O", "4c", 0.1215, 0.25, 0.2767], ["O", "4c", 0.1214, 0.25, 0.7764], ["O", "4c", 0.3356, 0.25, 0.8132], ["O", "4c", 0.4016, 0.25, 0.3114], ["O", "8d", 0.0095, 0.5258, 0.2575], ["O", "8d", 0.2261, 0.5557, 0.8645]], "relaxed_in": "r²SCAN", "starting_structure": "a guess, made by putting other elements into another crystal's structure, and relaxing or resizing it with learned potentials"}, "ground_state": {"method": "r²SCAN", "program": "dft", "energy_above_hull_meV_per_atom": 0, "magnetic_order": "none"}, "notes_on_the_results": {"notes": ["Every transition is moved up by 1.00 eV, which makes the least direct gap 5.01 eV, as in HSE06. That is also its band gap.", "The transition across r²SCAN's least direct gap, at Γ, is weak: its Kane energy 2|p|²/m is 0.50 eV, as a mean over polarisations (0.07 along a, 0.00 along b and 1.4 along c). That is summed over the 2 transitions within about 0.03 eV of the lowest. The first transition at that point whose mean Kane energy is 1 eV or more lies 0.73 eV higher.", "Direct absorption that is under 1 per μm, but can still matter in a thick piece, begins at the least direct gap of 5.01 eV.", "Some polarisation reaches 1 per μm at 5.07 eV, and at 5.81 eV all of them do, a spread of 0.74 eV. By axis, it is first reached at 5.72 eV along a, 5.81 eV along b and 5.07 eV along c.", "Up to 12 eV, the mean ε₂, smoothed, has peaks of 4.9 at 8.6 eV and 5.8 at 10.7 eV.", "The onsets share the error of HSE06's gap. In our tests on crystals other than halides to which it gave 4 to 6 eV, HSE06 missed 14 measured band gaps by 0.4 eV on average, nearly always too narrow, and 28 edges of absorption by as much, either way."]}, "run_times": {"this_property": ["HSE06 single point with band energies (52 atoms, 12 k-points, bands at 7 k-points): 71 s on 32 vCPUs (AMD EPYC).", "r²SCAN single point with independent-particle optics, 2 runs (52 atoms, 24 k-points): 30 s (1 k-point for the optics, 168 empty bands) and 12 min (232 empty bands) on 16 vCPUs (AMD EPYC).", "Together these used 4.0 vCPU-hours."]}}